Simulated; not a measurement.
{"formula": "V4O3F9", "space_group": "P1", "property": "relaxed structure and formation energy", "method": {"name": "r²SCAN+U (U = 1 eV on V)", "program": "dft", "known_error": "On oxides and halides with a U in our tests, it missed measured formation enthalpies by 0.03 eV per atom and volumes by 1% on average. Its competing phases and elements may have used one too. Put on one zero, their energies agreed within 0.13 meV per atom in nine of ten, but about one magnetic run in fifty ended in another state."}, "notes": ["DFT took every step of the relaxation. No distortion of lower symmetry was looked for, except any that an order of spins or orbitals brings, so the crystal may be unstable against one.", "The hull is built from a list of measured and predicted phases of these elements, in the same method. Most of those were relaxed by a learned potential and then loosely by DFT, which in a few left the potential's cell as it was.", "The energies of the metals with a U, and of O₂, F₂ and Cl₂, each have a shift that is fitted to measured formation enthalpies.", "In our tests on fluorides of Cr and Co, the method favoured the metal's higher valence by about 0.2 eV per metal atom, which bears on the energy above the hull.", "A label such as V1 counts that element's sites, in the structure's order.", "The formation energy is relative to V's fitted energy, O₂'s fitted energy and F₂'s fitted energy.", "In our tests on five chlorides and bromides, the gap in r²SCAN with a U was up to 1.5 eV too narrow. We have tested no fluoride, whose gap may be several eV too narrow.", "r²SCAN+U can choose the wrong magnetic order, or give one to a crystal that really has none."], "caution": "Some of these results are doubtful; see the notes after them.", "values": {"formation_energy_eV_per_atom": -2.959, "energy_above_hull_meV_per_atom": 1, "band_gap_eV": 1.36, "gap_is_direct": false, "least_direct_gap_eV": 1.4, "density_g_per_cm3": 3.49, "volume_Å3_per_atom": 12.57, "magnetic_order": "ferromagnetic", "kind_of_order_is_decided_in_this_method": false, "net_moment_μB_per_formula_unit": 5.0, "dimensions_of_bonding": 3, "is_polar": true, "nearest_neighbours_Å": {"V–O": 1.63, "V–F": 1.9}, "neighbours": {"V1 and V4": "1 O at 1.63 to 1.65 Å and 5 F at 1.91 to 2.04 Å [VOF₅ octahedron, uneven bonds, angles 81 to 99°]", "V2": "2 O at 1.64 and 1.92 Å and 4 F at 1.93 to 2.01 Å [VO₂F₄ octahedron, uneven bonds, angles 83 to 97°]", "V3": "4 F (1 at 1.90, 1 at 1.91 and 2 at 1.92 Å) and 2 O at 1.95 and 1.96 Å [VF₄O₂ octahedron]", "O1, O2 and O3": "2 V (1 at 1.63 to 1.65 and 1 at 1.92 to 1.96 Å) (152 to 157° apart)", "F1, F2, F3, F4, F5, F6, F7, F8 and F9": "2 V at 1.90 to 2.04 Å (144 to 158° apart)"}, "shortest_distances_of_other_pairs_Å": {"V–V": 3.46}, "lowest_mixture_of_other_formulas": [{"formula": "VOF2", "space_group": "Cc", "share_of_atoms": 0.5, "formation_energy_eV_per_atom": -2.88, "structure_is_from": "our own calculations"}, {"formula": "V2OF5", "space_group": "C2", "share_of_atoms": 0.5, "formation_energy_eV_per_atom": -3.04, "structure_is_from": "the Materials Project"}], "energy_above_that_mixture_meV_per_atom": 1}, "structure": {"cell": {"a": 5.168, "b": 5.282, "c": 8.854, "alpha": 74.16, "beta": 90.03, "gamma": 61.13}, "sites": [["V", "1a", 0, 0, 0], ["V", "1a", 0.2292, 0.4534, 0.748], ["V", "1a", 0.4824, 0.9823, 0.5044], ["V", "1a", 0.7366, 0.5056, 0.2629], ["O", "1a", 0.1441, 0.2164, 0.9248], ["O", "1a", 0.2711, 0.2501, 0.6298], ["O", "1a", 0.6928, 0.7151, 0.3772], ["F", "1a", 0.1657, 0.2303, 0.3263], ["F", "1a", 0.1883, 0.7216, 0.8801], ["F", "1a", 0.2972, 0.7485, 0.5872], ["F", "1a", 0.3136, 0.7106, 0.1774], ["F", "1a", 0.6481, 0.2365, 0.8367], ["F", "1a", 0.6731, 0.2127, 0.4256], ["F", "1a", 0.7763, 0.2222, 0.1374], ["F", "1a", 0.801, 0.7342, 0.6811], ["F", "1a", 0.8101, 0.7375, 0.079]], "relaxed_in": "r²SCAN+U (U = 1 eV on V)", "before_relaxation": {"source": "a calculated one from the Materials Project", "space_group": "P1", "cell": {"a": 5.149, "b": 5.278, "c": 8.804, "alpha": 74.21, "beta": 89.88, "gamma": 61.03}, "sites": [["V", "1a", 0, 0, 0], ["V", "1a", 0.231, 0.4525, 0.7492], ["V", "1a", 0.4824, 0.9841, 0.5044], ["V", "1a", 0.7361, 0.5077, 0.2624], ["O", "1a", 0.1482, 0.2185, 0.9228], ["O", "1a", 0.2731, 0.2473, 0.6269], ["O", "1a", 0.6929, 0.7206, 0.3793], ["F", "1a", 0.1673, 0.2323, 0.3245], ["F", "1a", 0.1967, 0.7182, 0.881], ["F", "1a", 0.2977, 0.7492, 0.585], ["F", "1a", 0.3096, 0.7149, 0.1812], ["F", "1a", 0.6536, 0.2368, 0.8311], ["F", "1a", 0.6741, 0.2147, 0.4264], ["F", "1a", 0.7699, 0.2312, 0.1349], ["F", "1a", 0.8008, 0.736, 0.6816], ["F", "1a", 0.805, 0.7445, 0.0768]]}}, "notes_on_the_results": {"notes": ["Through their 1 O and 5 F, V1 and V4 each share corners with 6 V (V–O/F–V 144 to 158°). Through their 2 O and 4 F, V2 and V3 each share corners with 6 V (V–O/F–V 144 to 158°).", "Started from a learned potential's guess instead, DFT relaxes the crystal into another form, which isn't clearly lower.", "Another structure of this formula, one from the Materials Project in space group C2, lies 4 meV per atom above the crystal, which counts as a tie, and has nearly the same volume.", "The magnetic order is undecided, since the lowest states are too close to rank with confidence.", "Occupations of the d shells' natural orbitals, out of 1 for each spin, with U = 1 eV on V: V1, majority 0.98, 0.36, 0.32, 0.26, 0.20 and minority 0.28, 0.19 × 2, 0.18, 0.08; V2, majority 0.94, 0.36, 0.35, 0.30, 0.21 and minority 0.29, 0.20, 0.18 × 2, 0.08; V3, majority 0.93, 0.91, 0.22 × 2, 0.14 and minority 0.21, 0.19, 0.10, 0.08 × 2; V4, majority 0.98, 0.36, 0.34, 0.30, 0.19 and minority 0.28, 0.19, 0.18 × 2, 0.07.", "The electrons with a U may settle in several states, and this is the lowest that a search found in this cell.", "The band gap is indirect, from the zone-boundary point k = (0.5, 0.5, 0) to a point near k = (0.09, 0.09, 0.38). Both edges of the gap belong to the majority spin. The least direct gap within one spin lies at the zone-boundary point k = (0.5, 0.5, 0). Here k is in the reciprocal axes of the conventional cell."]}, "run_times": {"relaxation_and_ground_state": ["The learned potential PET-OMat, first guess at the structure, which DFT may not use (16 atoms): 14 s on 4 vCPUs (Intel Xeon).", "r²SCAN+U single point, 96 runs (spin-polarised): from 11 s (16 atoms, 60 k-points, light settings) to 2.1 min (32 atoms, 128 k-points) on 16 vCPUs (AMD EPYC), summing to 43 min.", "r²SCAN+U single point, 6 runs (16 atoms, light settings): from 15 s to 30 s (both of those: 32 k-points, spin-polarised) on 4 vCPUs (AMD EPYC), summing to 2.4 min.", "r²SCAN+U search for the lowest filling of the orbitals, 4 runs (16 atoms, spin-polarised, light settings): from 25 s to 1.7 min (both of those: 18 k-points) on 4 vCPUs (AMD EPYC), summing to 4.0 min.", "r²SCAN+U relaxation, 16 runs (spin-polarised): from 22 s (16 atoms, 60 k-points, 3 steps) to 60 s (32 atoms, 24 k-points, 6 steps) on 16 vCPUs (AMD EPYC), summing to 11 min.", "r²SCAN+U single point with band energies, 2 runs (16 atoms, 256 k-points, spin-polarised): 32 s (bands at 23 k-points) and 63 s (bands at 132 k-points) on 16 vCPUs (AMD EPYC).", "Together these used 15 vCPU-hours."]}}